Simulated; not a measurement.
{"formula": "SrTiF6", "space_group": "R-3", "property": "dielectric response", "method": {"name": "r²SCAN perturbation theory, at 0 K", "program": "dft", "known_error": "In our tests against measurements, in r²SCAN, electronic permittivities under 5, in transition metals' compounds, were typically 10% off (4 crystals), and static ones under 20 were 4% off (85, mostly measured at room temperature)."}, "notes": ["The indices and the reflectance, at normal incidence, hold well below the gap and above the vibrations, and the polarisability is by Clausius and Mossotti's relation. A single permittivity is a mean over directions, and the single index and the reflectance follow from the mean electronic permittivity. The principal indices are listed lowest first, and the birefringence is their spread.", "Tensors have x along a and y in the plane of a and b, and a Born tensor is that of the atom at its site's listed position, with a row for each direction of the field.", "The listed frequencies are harmonic, at Γ and transverse, with each degenerate set given once. Stability away from Γ wasn't calculated.", "The remaining notes are on the crystal's structure and ground state.", "The gap of a halide in r²SCAN is typically 25 to 35% too narrow, by our tests."], "values": {"static_permittivity": 6.35, "electronic_permittivity": 2.13, "ionic_permittivity": 4.22, "refractive_index": 1.46, "principal_refractive_indices": [1.455, 1.455, 1.467], "birefringence": 0.012, "reflectance_below_the_gap": 0.035, "electronic_polarisability_Å3_per_formula_unit": 8.86, "static_permittivity_tensor": [[6.04, 0, 0], [0, 6.04, 0], [0, 0, 6.95]], "electronic_permittivity_tensor": [[2.12, 0, 0], [0, 2.12, 0], [0, 0, 2.15]], "born_charges_e": [{"site": "Sr", "mean": 2.65, "tensor": [[2.58, -0.26, 0], [0.26, 2.58, 0], [0, 0, 2.78]]}, {"site": "Ti", "mean": 4.43, "tensor": [[4.41, 0.27, 0], [-0.27, 4.41, 0], [0, 0, 4.48]]}, {"site": "F", "mean": -1.18, "tensor": [[-1.18, -0.5, 0.58], [-0.5, -1.15, 0.57], [0.58, 0.55, -1.21]]}], "infrared_active_frequencies_cm-1": [112, 121, 166, 203, 291, 304, 537, 550], "permittivity_that_each_adds": [0.78, 0.98, 0.74, 0.44, 0.0, 0.16, 0.75, 0.37], "other_optical_frequencies_cm-1": [80, 140, 272, 285, 481, 624], "highest_polar_longitudinal_frequency_cm-1": 690}, "structure": {"cell": {"a": 5.594, "c": 15.029}, "sites": [["Sr", "3a", 0, 0, 0], ["Ti", "3b", 0, 0, 0.5], ["F", "18f", 0.0492, 0.4074, 0.2389]], "relaxed_in": "r²SCAN", "starting_structure": "a guess, made by putting other elements into another crystal's structure, and relaxing or resizing it with learned potentials"}, "ground_state": {"method": "r²SCAN", "program": "dft", "energy_above_hull_meV_per_atom": 13, "magnetic_order": "none"}, "notes_on_the_results": {"notes": ["Of the 4.22 that the ions add to the mean permittivity, 0.98 comes from the vibration at 121 cm⁻¹ (kinetic energy 68% F and 29% Sr), 0.78 from that at 112 cm⁻¹ (61% F and 37% Sr) and 0.75 from that at 537 cm⁻¹ (56% F and 44% Ti). The polar vibrations' mean frequency, weighted by what each adds and taken over inverse squares, is 157 cm⁻¹.", "The lowest optical vibration's kinetic energy is 100% F, and the highest one's 100% F.", "The structure's symmetry forbids piezoelectricity.", "The remaining notes are on the crystal's structure and ground state.", "The crystal lies 13 meV per atom above another structure of this formula, one built by analogy with a form of BaTiF₆, in space group R-3m."]}, "run_times": {"this_property": ["r²SCAN DFPT Γ-point phonons, permittivity and Born charges with their ground state (8 atoms, 4×4×4 k-mesh, further k-points of its own for the field's response): 13 s on 16 vCPUs (Intel Xeon)."]}}